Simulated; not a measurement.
{"formula": "HfTi2N2", "space_group": "Immm", "property": "band gap", "method": {"name": "HSE06, without phonons or spin–orbit coupling", "program": "dft", "known_error": "In our tests HSE06 closed several narrow gaps, of up to 0.3 eV, and an optical one of 0.75 eV. A zero can also be false where the real crystal has a lower symmetry."}, "notes": ["The calculation keeps the crystal's symmetry, so it could miss a gap that needs orbitals or charges to order, or atoms to pair."], "structure": {"cell": {"a": 3.118, "b": 4.107, "c": 9.609}, "sites": [["Hf", "2a", 0, 0, 0], ["Ti", "4i", 0, 0, 0.3113], ["N", "4j", 0.5, 0, 0.165]], "relaxed_in": "r²SCAN", "starting_structure": "a calculated one from the Alexandria database"}, "values": {"band_gap_eV": 0.0}, "ground_state": {"method": "r²SCAN", "program": "dft", "energy_above_hull_meV_per_atom": 0, "band_gap_eV": 0.0, "band_gap_with_spin_orbit_eV": 0.0, "magnetic_order": "none"}, "run_times": {"this_property": ["HSE06 single point with band energies (5 atoms, 243 k-points, bands at 10 k-points): 77 s on 16 vCPUs (AMD EPYC).", "HSE06 single point (5 atoms, 243 k-points): 28 s on 16 vCPUs (AMD EPYC).", "Together these used 28 vCPU-minutes."]}}